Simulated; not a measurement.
{"formula": "Ca2Ag3GaSn4", "space_group": "P-4m2", "property": "orbital make-up of the electronic states", "method": {"name": "r²SCAN, with Löwdin's projections of the states", "program": "our DFT code", "known_error": "In our tests on 61 crystals, our DFT code and VASP agreed within 0.05 eV on a centre and 1 point on a share nine times in ten, but another choice of orbitals often changes a share by 10 to 60% of itself, and typically moves a centre by 0.1 eV, or by 0.3 for an early metal's d and 0.7 for a metal's p."}, "notes": ["Our DFT code projects the states on free atoms' orbitals, made orthogonal by Löwdin's method, and our own script averages over energy, so counts and shares are approximate.", "A shell's centre is the mean energy of the middle 80% of its filled states, over all its element's atoms, and its marks are the means around their 10% and 90% points. Its count includes its share of the bonds, so a formally empty shell has one too.", "Energies are from the Fermi level, and states are counted down to −12 eV, or −17 for Ga 4s, Ga 4p, Sn 5s and Sn 5p. A shell may have gaps between its marks, so its centre is a mean and needn't be a level. Weight in a distant band can pull a mark far out, and the centre too.", "Densities of states are of both spins, and are converged to about 5%, except beside narrow peaks and in dips. Those at the Fermi level are averaged over about 0.1 eV, so beside a steep edge they take in its tail.", "The rest of the states lies in shells that aren't named, such as most elements' outer s, or in no orbital, as between the atoms. Most metals' empty p shells aren't projected on, so their neighbours' counts and shares take in part of that weight.", "The empty d shell of Ca is projected on for the shares, and not for the counts.", "The d shell of Ca is wide enough to take in part of the neighbours' states, so its weight at the Fermi level can be too high.", "These states are calculated without spin–orbit coupling, which would split Sn 5p.", "The remaining notes are on the crystal's structure and ground state.", "r²SCAN puts grey tin, the reference for Sn, about 0.1 eV per atom too far below white tin, the metal (against the real difference in Mehl et al., arXiv:2010.07168). So a metal's formation energy can be about 0.1 eV too high for each Sn atom, as our fit to measured intermetallics also finds, with a wide scatter. That changes its energy above the hull only where elemental Sn is a competing phase."], "structure": {"cell": {"a": 4.451, "c": 12.228}, "sites": [["Ca", "2g", 0, 0.5, 0.2494], ["Ag", "1a", 0, 0, 0], ["Ag", "2g", 0, 0.5, 0.6456], ["Ga", "1b", 0.5, 0.5, 0], ["Sn", "1c", 0.5, 0.5, 0.5], ["Sn", "1d", 0, 0, 0.5], ["Sn", "2g", 0, 0.5, 0.863]], "relaxed_in": "r²SCAN", "starting_structure": "a calculated one from the Alexandria database"}, "values": {"filled_shells": {"Ag 4d": {"electrons_per_atom": 9.8, "centre_eV": -5.43, "lower_mark_eV": -6.1, "upper_mark_eV": -4.4}, "Ga 4s": {"electrons_per_atom": 1.2, "centre_eV": -6.77, "lower_mark_eV": -9.9, "upper_mark_eV": -2.6}, "Ga 4p": {"electrons_per_atom": 2.3, "centre_eV": -3.9, "lower_mark_eV": -8.6, "upper_mark_eV": -1.2}, "Sn 5s": {"electrons_per_atom": 1.5, "centre_eV": -7.57, "lower_mark_eV": -10.0, "upper_mark_eV": -2.6}, "Sn 5p": {"electrons_per_atom": 3.2, "centre_eV": -2.93, "lower_mark_eV": -6.7, "upper_mark_eV": -0.7}}, "states_at_the_fermi_level_per_eV_per_atom": 0.22, "mean_states_per_eV_per_atom_in_ranges_from_the_fermi_level": {"−1.5 to 0 eV": 0.37, "−0.3 to 0 eV": 0.27, "0 to 0.3 eV": 0.22, "0 to 1.5 eV": 0.32}, "shares_at_the_fermi_level_percent": {"Sn 5p": 54, "Ca 3d": 15, "Sn 5s": 8, "Ag 4d": 6, "Ga 4s": 3, "Ga 4p": 3, "the rest": 10}, "states_at_the_fermi_level_per_eV_per_atom_of_its_element": {"Ca 3d": 0.17, "Ag 4d": 0.047, "Ga 4s": 0.069, "Ga 4p": 0.064, "Sn 5s": 0.046, "Sn 5p": 0.3}}, "ground_state": {"method": "r²SCAN", "program": "our DFT code", "energy_above_hull_meV_per_atom": 48, "magnetic_order": "none"}, "notes_on_the_results": {"notes": ["Within 1.5 eV of the Fermi level the density of states, per eV and atom and averaged over about 0.1 eV, is highest (0.56) at the upper end of that range. Within 1.5 eV of the Fermi level it is lowest (0.21) at +0.45 eV."]}, "run_times": {"this_property": ["Our DFT code, r²SCAN single point with density of states, 2 runs (10 atoms, 192 k-points, 1,350-point k-mesh for the density of states): 31 to 37 s each on 16 vCPUs (AMD EPYC).", "Of these, the runs added for the analysis of the shells (methods run: r²SCAN) used 8.3 vCPU-minutes.", "Of these, the runs added for the analysis of the Fermi level (methods run: r²SCAN) used 9.9 vCPU-minutes.", "A calculation may also rest on runs that weren't added for it."]}}